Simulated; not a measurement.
{"formula": "Cs3Gd(PO4)2", "space_group": "P2_1", "property": "band gap and magnetic moments under pressure", "method": {"name": "r²SCAN, from cells of slightly less and more volume with the shape and atoms relaxed, at 0 K", "program": "dft", "known_error": "In our tests of r²SCAN on nine mostly stiff crystals without moments, the gap's dE/d ln V was on average 1.0 eV from the measured one and its dE/dP 7 meV per GPa, though a soft crystal's error per GPa can be many times that, and those tests say nothing of a magnet's slopes."}, "notes": ["The remaining notes are on the crystal's structure and ground state.", "The gap in r²SCAN is typically 20 to 30% too narrow, by our tests.", "r²SCAN can choose the wrong magnetic order, or give one to a crystal that really has none."], "caution": "The crystal's structure or ground state is in some doubt; see the notes after the results.", "structure": {"cell": {"a": 10.355, "b": 10.429, "c": 10.615, "beta": 107.8}, "sites": [["Cs", "2a", 0.0102, 0, 0.2942], ["Cs", "2a", 0.0324, 0.3519, 0.1677], ["Cs", "2a", 0.2719, 0.0662, 0.0657], ["Cs", "2a", 0.2849, 0.4807, 0.5211], ["Cs", "2a", 0.3314, 0.599, 0.9571], ["Cs", "2a", 0.4751, 0.9006, 0.7199], ["Gd", "2a", 0.1592, 0.1481, 0.6643], ["Gd", "2a", 0.3421, 0.7921, 0.3339], ["P", "2a", 0.0962, 0.6711, 0.1447], ["P", "2a", 0.1345, 0.7989, 0.5773], ["P", "2a", 0.3617, 0.1392, 0.4243], ["P", "2a", 0.4007, 0.2783, 0.8501], ["O", "2a", 0.0114, 0.2545, 0.499], ["O", "2a", 0.023, 0.154, 0.797], ["O", "2a", 0.0551, 0.6167, 0.0048], ["O", "2a", 0.1213, 0.9361, 0.6301], ["O", "2a", 0.1393, 0.8148, 0.1497], ["O", "2a", 0.1994, 0.7087, 0.6919], ["O", "2a", 0.2182, 0.8048, 0.4793], ["O", "2a", 0.2254, 0.6032, 0.2368], ["O", "2a", 0.2695, 0.3436, 0.76], ["O", "2a", 0.2782, 0.1281, 0.5208], ["O", "2a", 0.2926, 0.2261, 0.3079], ["O", "2a", 0.3672, 0.1317, 0.8341], ["O", "2a", 0.3826, 0.003, 0.3738], ["O", "2a", 0.435, 0.3186, 0.9941], ["O", "2a", 0.4785, 0.8068, 0.2033], ["O", "2a", 0.4957, 0.6923, 0.4991]], "relaxed_in": "r²SCAN", "starting_structure": "a measured one from the Crystallography Open Database"}, "values": {"gap_slope_with_pressure_meV_per_GPa": 69.9, "gap_slope_with_log_volume_eV": -2.77, "least_direct_gap_slope_with_log_volume_eV": -2.86, "log_moment_slope_with_log_volume": 0.0, "hydrostatic_bulk_modulus_GPa": 39.7}, "ground_state": {"method": "r²SCAN", "program": "dft", "energy_above_hull_meV_per_atom": 0, "band_gap_eV": 4.73, "magnetic_order": "ferromagnetic", "kind_of_order_is_decided_in_this_method": false}, "notes_on_the_results": {"notes": ["With 2% less and more volume (steps of 0.02 in ln V), and the shape and atoms relaxed, in the same magnetic order, the pressure changes by +0.84 and −0.74 GPa, which is a bulk modulus of 39.7 GPa. Each 1% of volume changes a by 0.30%, b by 0.31% and c by 0.36%, and the angles too.", "The r²SCAN gap changes by +55 meV when squeezed and by −56 meV when stretched, so dE/d ln V is −2.77 eV and dE/dP is 69.9 meV per GPa.", "The least direct gap changes by +57 meV when squeezed and by −57 meV when stretched, so its dE/d ln V is −2.86 eV and its dE/dP is 72.1 meV per GPa.", "The integral of the spin density's size, which is 0.50 μB per atom, changes by −0.01% when squeezed and by +0.01% when stretched, so d ln m/d ln V is 0.00. The net moment doesn't change.", "The remaining notes are on the crystal's structure and ground state.", "The magnetic order is undecided, since the lowest states are too close to rank with confidence."]}, "run_times": {"this_property": ["r²SCAN relaxation in a fixed cell, 9 runs (56 atoms, 36 k-points, spin-polarised): from 1.9 min (3 steps) to 7.8 min (5 steps) on 16 vCPUs, summing to 36 min.", "r²SCAN single point with band energies, 3 runs (56 atoms, 36 k-points, bands at 67 k-points, spin-polarised): 3.3 to 8.2 min each on 16 vCPUs, summing to 18 min.", "Together these used 14 vCPU-hours."]}}